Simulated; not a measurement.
{"formula": "LiMg3(PO4)(P2O7)", "space_group": "Pnma", "property": "band gap", "method": {"name": "HSE06, without phonons or spin–orbit coupling, but for the values that name the coupling", "program": "dft"}, "structure": {"cell": {"a": 9.057, "b": 10.596, "c": 8.279}, "sites": [["Li", "4c", 0.1882, 0.25, 0.0233], ["Mg", "4a", 0, 0, 0], ["Mg", "8d", 0.0445, 0.0904, 0.3591], ["P", "4c", 0.3507, 0.25, 0.289], ["P", "8d", 0.2124, 0.1087, 0.7136], ["O", "4c", 0.1819, 0.25, 0.3083], ["O", "4c", 0.2607, 0.25, 0.6618], ["O", "4c", 0.391, 0.25, 0.1064], ["O", "8d", 0.076, 0.6319, 0.8563], ["O", "8d", 0.0997, 0.063, 0.5889], ["O", "8d", 0.1508, 0.1156, 0.8827], ["O", "8d", 0.1482, 0.5291, 0.2007]], "relaxed_in": "r²SCAN", "starting_structure": "a measured one from the Crystallography Open Database"}, "values": {"band_gap_eV": 7.47, "gap_type": "direct", "valence_top_at": "Γ", "conduction_bottom_at": "Γ", "least_direct_gap_eV": 7.47, "band_gap_with_spin_orbit_eV": 7.47}, "ground_state": {"method": "r²SCAN", "program": "dft", "energy_above_hull_meV_per_atom": 0, "band_gap_eV": 6.32, "magnetic_order": "none"}, "notes_on_the_results": {"notes": ["Spin–orbit coupling doesn't change the gap in r²SCAN on this structure, and so is taken not to change HSE06's."], "on_the_method": {"known_error": "In our tests on 19 crystals other than halides to which it gave over 6 eV, HSE06 missed the measured gap, mostly an edge of absorption, by 0.65 eV on average, and was usually too narrow."}}, "run_times": {"this_property": ["HSE06 single point with band energies (72 atoms, 8 k-points, bands at 4 k-points): 40 s on 32 vCPUs (AMD EPYC).", "r²SCAN+SOC single point with band energies (72 atoms, 3×3×3 k-mesh, with a search for the band edges over many further k-points): 75 s on 16 vCPUs (AMD EPYC).", "Together these used 41 vCPU-minutes.", "Of these, the runs added for a study of the band edges with spin–orbit coupling (methods run: r²SCAN+SOC) used 20 vCPU-minutes.", "A calculation may also rest on runs that weren't added for it."]}}